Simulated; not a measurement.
{"formula": "Pd5Ga", "space_group": "C2/m", "property": "Bader charges", "method": {"name": "r²SCAN, with Bader's analysis of the density", "program": "our DFT code", "known_error": "In our tests on over 100 crystals, our DFT code's and VASP's mean charges of an element differed by 0.01 e in the median, and by about 0.3 e at most, in perchlorates, where our DFT code's match a calculation with all the electrons."}, "notes": ["A Bader charge is not an oxidation state: in a salt it's usually smaller, and in an alloy it also counts how the atoms share the space.", "Our own script averages the atoms' charges, and gives any maximum of the density on a bond between two like atoms of a non-metal or metalloid to those atoms.", "Electrons between the atoms, as in an electride, count as an atom's unless the density has a maximum there."], "caution": "The crystal's structure or ground state is in some doubt; see the notes after the results.", "values": {"mean_charges_e": {"Pd": -0.14, "Ga": 0.72}, "mean_basin_volumes_Å3": {"Pd": 15.4, "Ga": 11.5}}, "structure": {"cell": {"a": 8.854, "b": 4.023, "c": 5.463, "beta": 114.4}, "sites": [["Pd", "2a", 0, 0, 0], ["Pd", "4i", 0.32, 0, 0.6745], ["Pd", "4i", 0.3479, 0, 0.1927], ["Ga", "2c", 0, 0, 0.5]], "relaxed_in": "r²SCAN", "starting_structure": "a calculated one from the Alexandria database"}, "ground_state": {"method": "r²SCAN", "program": "our DFT code", "energy_above_hull_meV_per_atom": 25, "magnetic_order": "none"}, "notes_on_the_results": {"notes": ["The remaining notes are on the crystal's structure and ground state.", "The crystal lies 25 meV per atom above another structure of this formula, one built by analogy with a form of Pd₅Al, in space group Pnma."]}, "run_times": {"this_property": ["Our DFT code, r²SCAN single point with Bader charges (6 atoms, 972 k-points): 43 s on 4 vCPUs (Intel Xeon)."]}}